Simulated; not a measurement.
{"about": "The threshold displacement energy is the least kinetic energy that one atom of a crystal has to be given for a defect to be left behind. It decides which ions and electrons damage the crystal in plasma etching, ion implantation and electron microscopy, and it depends strongly on the direction of the kick.", "case": "N, bonded to 3 B, in BN (hexagonal BN structure), kicked in one direction (random direction 3, along [−0.1 −0.52 0.62 1], 77° from pointing at a bonded neighbour)", "series": ["Displacing N, bonded to 3 B, in BN (hexagonal BN structure), as the kick's direction (indexed in hexagonal axes) changes", "Displacing an atom X, bonded to 3 A, in crystals AX of the hexagonal BN structure, with the kick's direction fixed (random direction 3, along [−0.1 −0.52 0.62 1], 77° from pointing at a bonded neighbour), as the crystal changes"], "method": "Born–Oppenheimer molecular dynamics in r²SCAN, in VASP (plane waves to 400 eV, the PAW files B_GW, N_GW_new, the Γ point alone, no spin, and Gaussian smearing of 0.1 eV), in a cell of 192 atoms at the lattice constants of r²SCAN+rVV10. One atom of the relaxed crystal is given the kick, and our own velocity Verlet integrator moves the atoms on VASP's forces. Friction on the half of the atoms that lie farthest from the kick stands in for the rest of the crystal. A trajectory ends once every atom is back on a site of its own element, though not necessarily its first one, or once the damage has stopped changing. What is left is then relaxed, and counts as damage if an atom is still out of place and the cell lies over 0.5 eV above the perfect one. The kick is raised in strides of 20%, or more while no atom gets far, and the first stride that leaves damage is halved. Where an atom first went over 1.8 bonds and came back, at under two thirds of the threshold, the kicks 9.5% on either side are tried too. This is the bulk crystal, in which the next layer stops an atom that would leave a monolayer.", "limits": "The nuclei are classical and start at rest, with no thermal or zero-point motion, which would blur the threshold. The electrons stay in their lowest state without spin, so excited states and doping play no part. The cell as a whole is neutral, though a vacancy and an interstitial in it can take opposite charges. Damage counts as lasting if it's still there at the end, however small the barrier to its healing, so much of it may not survive at room temperature. A stronger kick doesn't always leave more damage, and a narrow window of damage can be missed between the kicks that were tried, or below them.", "tests_of_the_method": "The cell's size, the friction and the rules for ending a trajectory were tested without DFT, on 180 thresholds in eight classical models of Si, diamond, SiC, GaN, CdTe, quartz and MgO, against longer runs in cells of about 4,000 atoms with no friction, and with the damage relaxed in both. Of the thresholds for any damage, 60% were the same and 86% within 20%, but 8% differed by over a factor of 1.5, and those for a vacancy and an interstitial did about as well. In the same models a search in steps of 9.5% found a lower window of damage in a tenth of the cases, a median 30% lower. The PAW files' errors at short range are from two free atoms' energy in r²SCAN, in VASP at 400 eV, less that with all electrons, in PySCF. Of 24 relaxed vacancy–interstitial pairs that were drawn at random (in Al2O3, AlN, GaAs, Ge, MgO, Si3N4, SiC, SiGe, SiO2), and run for 0.5 ps at about 250 K, 24 lasted. ", "lab_check": "In crystals of this sort these thresholds haven't been checked against measurements. In oxides, the same method's least thresholds for O came out 60% and 72% under two measured ones.", "crystal_in_r²SCAN": {"name": "BN (hexagonal BN structure)", "axes_in_which_directions_are_indexed_Å": {"a": [2.498, 0.0, 0.0], "b": [-1.249, 2.164, 0.0], "c": [0.0, 0.0, 6.498]}, "volume_per_atom_Å³": 8.78, "masses_Da": {"B": 10.81, "N": 14.01}, "shortest_distance_between_the_supercell's_images_Å": 13.0, "the_struck_atom's_bonds_Å": {"B": [1.44, 1.44, 1.44]}, "note": "The cell, and so its axes and volume, are r²SCAN+rVV10's.", "the_struck_atom's_Bader_charge": -2.21, "mean_Bader_charges": {"B": 2.21, "N": -2.22}}, "direction": {"name": "random direction 3, along [−0.1 −0.52 0.62 1], 77° from pointing at a bonded neighbour", "unit_vector": [-0.053, -0.357, 0.933], "atoms_near_its_line": [{"element": "B", "ahead_Å": 0.19, "aside_Å": 1.43}, {"element": "B", "ahead_Å": 0.32, "aside_Å": 1.41}, {"element": "B", "ahead_Å": 3.03, "aside_Å": 1.17}, {"element": "N", "ahead_Å": 3.35, "aside_Å": 1.18}, {"element": "B", "ahead_Å": 3.87, "aside_Å": 1.35}]}, "threshold_displacement_energy_in_r²SCAN": {"for_any_lasting_damage": {"eV": 23.7, "between_eV": [22.6, 24.8]}, "for_a_vacancy_and_an_interstitial": {"eV": 23.7, "between_eV": [22.6, 24.8]}, "about": "Each is the middle of the two kicks that it lies between. The second needs an empty site: one that is left over when as many sites as possible are each given an atom of their own, within 0.8 of their shortest bond, or 0.65 for an atom of another element that has a nearer site. The second is usually sought up to three times the first, or 153 eV. The first also counts switched bonds and swapped atoms, if they cost over 0.5 eV. Either counts damage among any of the crystal's elements, and not only the struck one."}, "kicks_tried_in_r²SCAN": [{"kick_eV": 11.9, "outcome": "no damage: the crystal healed", "farthest_move_of_the_struck_atom_Å": 1.58, "most_kinetic_energy_of_another_atom_eV": 1.2, "fs": 79, "steps": 42, "drift_in_energy_as_percent_of_the_kick": 1.3}, {"kick_eV": 14.3, "outcome": "no damage: the crystal healed", "farthest_move_of_the_struck_atom_Å": 1.77, "most_kinetic_energy_of_another_atom_eV": 1.4, "fs": 96, "steps": 52, "drift_in_energy_as_percent_of_the_kick": -0.3}, {"kick_eV": 17.2, "outcome": "no damage: the crystal healed", "farthest_move_of_the_struck_atom_Å": 2.0, "most_kinetic_energy_of_another_atom_eV": 1.5, "fs": 100, "steps": 61, "drift_in_energy_as_percent_of_the_kick": -0.3}, {"kick_eV": 20.6, "outcome": "no damage: the crystal healed", "farthest_move_of_the_struck_atom_Å": 3.06, "most_kinetic_energy_of_another_atom_eV": 1.8, "fs": 172, "steps": 91, "drift_in_energy_as_percent_of_the_kick": -0.4}, {"kick_eV": 22.6, "outcome": "no damage: the crystal healed", "farthest_move_of_the_struck_atom_Å": 3.19, "most_kinetic_energy_of_another_atom_eV": 1.7, "fs": 200, "steps": 107, "drift_in_energy_as_percent_of_the_kick": -0.2}, {"kick_eV": 24.8, "outcome": "damage (empty sites: 1 N; atoms between sites or sharing one: 1 N; atoms that are shifted, but keep their neighbours: 1 B)", "farthest_move_of_the_struck_atom_Å": 3.14, "most_kinetic_energy_of_another_atom_eV": 1.7, "stored_energy_eV": 9.35, "fs": 170, "steps": 92, "drift_in_energy_as_percent_of_the_kick": -0.1}], "course_of_the_weakest_damaging_kick_in_r²SCAN": {"kick_eV": 24.8, "columns": ["fs", "the struck atom's distance from its site, Å", "its kinetic energy, eV", "the cell's potential energy, eV"], "rows": [[2.43, 0.45, 23.49, 1.3], [3.66, 0.66, 22.09, 2.64], [5.54, 0.98, 19.36, 5.17], [8.2, 1.39, 15.08, 8.84], [11.98, 1.88, 9.91, 12.92], [17.67, 2.42, 4.76, 17.0], [25.64, 2.74, 3.01, 16.7], [38.74, 2.82, 2.09, 16.23], [58.81, 3.04, 0.33, 18.45], [88.11, 2.8, 0.51, 17.0], [130.6, 2.71, 0.31, 15.59]], "highest_potential_energy": {"eV": 19.85, "as_percent_of_the_kick": 80, "fs": 52.4, "the_struck_atom's_distance_from_its_site_Å": 3.14}, "most_kinetic_energy_of_another_atom": {"element": "B", "eV": 1.74, "fs": 44.4}, "closest_approaches_Å": {"B–B": 2.01, "B–N": 1.19, "N–N": 1.33}, "error_of_the_PAW_files_for_two_free_atoms_that_close_as_percent_of_the_kick": {"B–N": -0.1, "N–N": 0.1}}, "what_it_leaves_in_r²SCAN": {"kick_eV": 24.8, "the_struck_atom_ends": "between sites, 2.5 Å from its start", "empty_sites": [{"element": "N", "from_the_struck_atom's_site_Å": 0.0}], "atoms_out_of_place": 2, "those_atoms": [{"atom": "the struck N (number 2)", "moved_Å": 2.51, "nearest_site": "N", "from_that_site_Å": 1.51, "from_the_nearest_empty_site_or_its_periodic_image_Å": 2.51, "neighbours_Å": [["B", 1.41], ["B", 1.47], ["N", 1.51]]}, {"atom": "another B (number 161)", "moved_Å": 0.72, "nearest_site": "B", "from_that_site_Å": 0.72, "from_the_nearest_empty_site_or_its_periodic_image_Å": 1.96, "neighbours_Å": [["N", 1.41], ["N", 1.44], ["N", 1.46]], "note": "It keeps the neighbours that it started with."}], "atoms_that_took_a_like_atom's_site": 0, "stored_energy_eV": 9.35, "stored_as_percent_of_the_kick": 38}, "energies_by_method": {"about": "Single points in VASP, without spin, on the r²SCAN structures from the kick of 24.8 eV, each less the perfect cell's energy in the same method. They show how far the methods agree on the energies behind the threshold, and aren't thresholds themselves.", "potential_energy_of_its_highest_frame": {"r²SCAN": {"eV": 19.85}, "PBEsol": {"eV": 18.55, "percent_over_r²SCAN": -6.5}, "RPBE": {"eV": 18.71, "percent_over_r²SCAN": -5.8}, "HSE06": {"eV": 20.44, "percent_over_r²SCAN": 3.0}, "with_other_settings": {"r²SCAN on four k-points": {"eV": 19.89, "percent_over_r²SCAN": 0.2}, "r²SCAN at 900 eV, with the PAW files B_h_GW, N_h_GW": {"eV": 19.92, "percent_over_r²SCAN": 0.4}}, "the_methods_agree_on_its_sign": true}, "energy_stored_in_the_relaxed_damage": {"r²SCAN": {"eV": 9.35}, "PBEsol": {"eV": 8.78, "percent_over_r²SCAN": -6.1}, "RPBE": {"eV": 8.9, "percent_over_r²SCAN": -4.9}, "HSE06": {"eV": 9.41, "percent_over_r²SCAN": 0.7}, "with_other_settings": {"r²SCAN on four k-points": {"eV": 9.36, "percent_over_r²SCAN": 0.1}, "r²SCAN at 900 eV, with the PAW files B_h_GW, N_h_GW": {"eV": 9.36, "percent_over_r²SCAN": 0.2}}, "the_methods_agree_on_its_sign": true}, "spin": "In r²SCAN, a start from parallel moments on the atoms around the damage finds no lower state with spin."}, "projectiles_from_r²SCAN's_threshold_for_any_damage": {"about": "The least energy with which each could hand a free atom of this element 23.7 eV, in one head-on collision. These aren't a real ion's thresholds: it loses energy on its way in and pushes on several atoms at once, but in a compound can hand on more by way of another element's atom.", "ions_eV": {"H": 94.6, "He": 34.3, "B": 24.1, "F": 24.3, "Ar": 30.8, "As": 44.6, "Xe": 68.0}, "electron_keV": 134.0}, "structures": {"about": "Lengths are in Å, positions are Cartesian, and atoms are counted from 0.", "primitive_cell": {"symbols": ["B", "B", "N", "N"], "cell": [[2.4985, 0.0, 0.0], [-1.2492, 2.1637, 0.0], [0.0, 0.0, 6.4979]], "positions": [[0.0, 1.4425, 1.6245], [1.2492, 0.7212, 4.8734], [0.0, 1.4425, 4.8734], [1.2492, 0.7212, 1.6245]]}, "struck_atom_of_the_primitive_cell": 2, "supercell_in_primitive_vectors": [[0, 0, 2], [5, 4, 1], [-1, 4, 1]], "struck_atom_of_the_supercell": {"number": 2, "starts_at": [0.0, 1.442, 4.873]}, "supercell_after_the_kick_of_24.8_eV": {"symbols": ["B", "B", "N", "N", "B", "B", "N", "N", "B", "B", "N", "N", "B", "B", "N", "N", "B", "B", "N", "N", "B", "B", "N", "N", "B", "B", "N", "N", "B", "B", "N", "N", "B", "B", "N", "N", "B", "B", "N", "N", "B", "B", "N", "N", "B", "B", "N", "N", "B", "B", "N", "N", "B", "B", "N", "N", "B", "B", "N", "N", "B", "B", "N", "N", "B", "B", "N", "N", "B", "B", "N", "N", "B", "B", "N", "N", "B", "B", "N", "N", "B", "B", "N", "N", "B", "B", "N", "N", "B", "B", "N", "N", "B", "B", "N", "N", "B", "B", "N", "N", "B", "B", "N", "N", "B", "B", "N", "N", "B", "B", "N", "N", "B", "B", "N", "N", "B", "B", "N", "N", "B", "B", "N", "N", "B", "B", "N", "N", "B", "B", "N", "N", "B", "B", "N", "N", "B", "B", "N", "N", "B", "B", "N", "N", "B", "B", "N", "N", "B", "B", "N", "N", "B", "B", "N", "N", "B", "B", "N", "N", "B", "B", "N", "N", "B", "B", "N", "N", "B", "B", "N", "N", "B", "B", "N", "N", "B", "B", "N", "N", "B", "B", "N", "N", "B", "B", "N", "N", "B", "B", "N", "N"], "cell": [[0.0, 0.0, 12.9958], [7.4954, 8.6549, 6.4979], [-7.4954, 8.6549, 6.4979]], "positions": [[0.01, 1.44, 1.6], [1.12, 0.89, 4.82], [-1.08, 0.16, 6.74], [1.26, 0.73, 1.59], [0.06, 1.5, 8.22], [1.2, 0.69, 11.39], [-0.05, 1.42, 11.38], [1.27, 0.73, 8.24], [-1.24, 3.63, 8.21], [-0.06, 2.87, 11.39], [-1.32, 3.6, 11.39], [0.02, 2.92, 8.23], [-1.24, 3.61, 14.62], [0.08, 2.71, 17.85], [-1.21, 3.45, 17.9], [0.01, 2.89, 14.6], [-2.49, 5.78, 8.14], [-1.33, 5.04, 11.39], [-2.58, 5.77, 11.38], [-1.24, 5.06, 8.16], [-2.48, 5.77, 14.64], [-1.25, 4.94, 17.89], [-2.5, 5.69, 17.9], [-1.24, 5.05, 14.63], [-3.74, 7.94, 8.11], [-2.58, 7.21, 11.38], [-3.83, 7.95, 11.36], [-2.49, 7.22, 8.12], [-3.73, 7.93, 14.67], [-2.52, 7.15, 17.89], [-3.77, 7.89, 17.9], [-2.48, 7.21, 14.64], [-4.99, 10.1, 8.1], [-3.81, 9.38, 11.37], [-5.05, 10.12, 11.36], [-3.74, 9.38, 8.11], [-4.98, 10.1, 14.68], [-3.79, 9.34, 17.89], [-5.04, 10.06, 17.89], [-3.73, 9.38, 14.66], [1.28, 3.63, 8.17], [2.44, 2.85, 11.37], [1.19, 3.58, 11.38], [2.51, 2.89, 8.15], [1.26, 3.61, 14.61], [2.5, 2.9, 17.86], [1.24, 3.57, 17.86], [2.51, 2.89, 14.61], [0.01, 5.78, 8.13], [1.18, 5.02, 11.36], [-0.07, 5.75, 11.38], [1.26, 5.07, 8.12], [0.01, 5.77, 14.62], [1.22, 5.02, 17.87], [-0.03, 5.72, 17.88], [1.26, 5.05, 14.62], [-1.24, 7.94, 8.11], [-0.08, 7.19, 11.36], [-1.33, 7.92, 11.37], [0.01, 7.22, 8.11], [-1.24, 7.94, 14.63], [-0.04, 7.17, 17.88], [-1.29, 7.89, 17.88], [0.01, 7.22, 14.62], [-2.49, 10.1, 8.11], [-1.31, 9.36, 11.37], [-2.55, 10.09, 11.38], [-1.24, 9.38, 8.11], [-2.49, 10.1, 14.62], [-1.29, 9.34, 17.87], [-2.54, 10.07, 17.87], [-1.24, 9.38, 14.61], [-3.73, 12.27, 14.59], [-2.55, 11.51, 17.83], [-3.81, 12.23, 17.82], [-2.49, 11.54, 14.59], [-3.74, 12.26, 21.12], [-2.53, 11.53, 24.37], [-3.76, 12.26, 24.37], [-2.49, 11.54, 21.11], [2.51, 5.78, 8.08], [3.67, 5.01, 11.27], [2.42, 5.74, 11.3], [3.76, 5.05, 8.06], [2.51, 5.77, 14.63], [3.72, 5.05, 17.87], [2.46, 5.75, 17.87], [3.76, 5.05, 14.64], [1.26, 7.94, 8.09], [2.42, 7.18, 11.3], [1.17, 7.91, 11.33], [2.51, 7.22, 8.07], [1.26, 7.94, 14.63], [2.46, 7.2, 17.87], [1.2, 7.91, 17.88], [2.51, 7.22, 14.64], [0.01, 10.1, 8.11], [1.18, 9.35, 11.33], [-0.06, 10.08, 11.35], [1.26, 9.38, 8.1], [0.01, 10.1, 14.6], [1.2, 9.36, 17.87], [-0.05, 10.08, 17.86], [1.26, 9.38, 14.62], [-1.24, 12.26, 14.57], [-0.06, 11.53, 17.83], [-1.31, 12.24, 17.79], [0.01, 11.54, 14.58], [-1.24, 12.26, 21.13], [-0.04, 11.52, 24.36], [-1.28, 12.25, 24.37], [0.01, 11.54, 21.13], [-2.49, 14.43, 14.55], [-1.31, 13.69, 17.72], [-2.58, 14.38, 17.67], [-1.24, 13.71, 14.55], [-2.49, 14.42, 21.14], [-1.28, 13.69, 24.37], [-2.53, 14.42, 24.37], [-1.23, 13.7, 21.15], [3.76, 7.94, 8.07], [4.9, 7.16, 11.16], [3.66, 7.89, 11.27], [5.01, 7.21, 8.05], [3.77, 7.92, 14.62], [4.96, 7.21, 17.87], [3.7, 7.92, 17.87], [5.0, 7.2, 14.6], [2.51, 10.1, 8.1], [3.66, 9.34, 11.35], [2.43, 10.07, 11.31], [3.76, 9.38, 8.09], [2.5, 10.1, 14.63], [3.69, 9.37, 17.87], [2.44, 10.09, 17.88], [3.76, 9.38, 14.64], [1.25, 12.27, 14.59], [2.43, 11.54, 17.86], [1.19, 12.26, 17.83], [2.5, 11.55, 14.63], [1.27, 12.26, 21.15], [2.46, 11.51, 24.36], [1.22, 12.24, 24.37], [2.52, 11.54, 21.12], [0.01, 14.43, 14.56], [1.17, 13.71, 17.79], [-0.07, 14.43, 17.72], [1.26, 13.71, 14.58], [0.02, 14.42, 21.22], [1.22, 13.68, 24.38], [-0.03, 14.41, 24.38], [1.27, 13.69, 21.2], [-1.24, 16.59, 14.57], [-0.1, 15.89, 17.71], [-1.36, 16.55, 17.65], [0.01, 15.87, 14.57], [-1.2, 16.53, 20.87], [-0.04, 15.85, 24.37], [-1.29, 16.58, 24.37], [0.04, 15.84, 21.26], [5.01, 10.1, 8.1], [5.91, 9.09, 11.95], [4.9, 10.04, 11.55], [6.26, 9.38, 8.08], [4.96, 10.15, 14.67], [6.19, 9.36, 17.88], [4.94, 10.09, 17.87], [6.26, 9.47, 14.58], [3.74, 12.29, 14.66], [4.93, 11.54, 17.88], [3.67, 12.27, 17.87], [4.99, 11.57, 14.72], [3.76, 12.26, 21.13], [4.98, 11.46, 24.44], [3.73, 12.21, 24.38], [5.01, 11.54, 21.11], [2.5, 14.44, 14.6], [3.66, 13.72, 17.87], [2.41, 14.47, 17.83], [3.75, 13.72, 14.63], [2.52, 14.42, 21.19], [3.73, 13.65, 24.38], [2.48, 14.39, 24.39], [3.77, 13.7, 21.15], [1.25, 16.59, 14.58], [2.38, 15.93, 17.82], [1.12, 16.7, 17.77], [2.5, 15.88, 14.59], [1.26, 16.58, 21.24], [2.47, 15.83, 24.39], [1.21, 16.56, 24.39], [2.52, 15.87, 21.21]]}}, "run_times": ["r²SCAN+rVV10 relaxation of the crystal's own cell in VASP (4 atoms): 203 s on 16 vCPUs (Intel Xeon).", "r²SCAN relaxation in VASP (192 atoms): 272 s on 32 vCPUs (Intel Xeon).", "a leg of a r²SCAN trajectory in VASP, 7 runs (192 atoms): 404 to 3,785 s each on 32 vCPUs (AMD EPYC, Intel Xeon).", "r²SCAN relaxation after a trajectory, in VASP (192 atoms): 417 s on 32 vCPUs (AMD EPYC).", "single points in VASP (r²SCAN, PBEsol, RPBE), 3 runs (192 atoms): 157 to 178 s each on 32 vCPUs (AMD EPYC).", "single point in VASP (r²SCAN), 7 runs (192 atoms): 182 to 555 s each on 32 vCPUs (AMD EPYC, Intel Xeon).", "single points in VASP (r²SCAN, HSE06), 3 runs (192 atoms): 595 to 625 s each on 32 vCPUs (AMD EPYC, Intel Xeon).", "r²SCAN single point in VASP, with Bader's charges by critic2 (192 atoms): 228 s on 32 vCPUs (AMD EPYC)."]}